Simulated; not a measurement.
{"subject": "Segregation of N as an interstitial to the coincidence interface of tetragonal MoSi2(110) with Ru(0001)", "series": ["Guests as interstitials at the coincidence interface of tetragonal MoSi2(110) with Ru(0001), in which the guest changes", "N as an interstitial at the interfaces of MoSi2 (C11b), in which the other material or the faces that meet changes"], "method": "Plane-wave PAW r²SCAN, at a cutoff of 510 eV, with no spin–orbit coupling, zero-point energy or entropy. The periodic cell has 202 sites and one guest for every 1.24 nm² of the interface, 11.9 Å from its images. Its size is fixed, and its second interface, whose atoms are held, is 13.5 Å away across the MoSi2. The learned potential PET-MAD proposed forms at the interface from 66 starts. r²SCAN relaxed 6 of those forms, mostly the likeliest to be lowest. The perfect crystal, in a cell of 81 sites, was searched likewise. Throughout, the perfect crystal included, the guest is an added atom. It may prefer another sort of site, which isn't compared here. A guest beside a vacancy wasn't tried, and a large one may lie lower there. Nor was it tried on the sites of the Ru or inside that, where it may lie lower. Relaxations ran to 0.015 eV/Å, looser than the program's default, on 4 k-points with a Gaussian smearing of 0.25 eV. Each energy is a single point on 21 k-points, at a smearing of 0.15 eV, with a search for lower electronic states, extrapolated to no smearing. In those the program solves a few k-points and interpolates to the rest, which isn't its default, and the search's trials take a coarser mesh. The other cells' meshes are about as dense. The other methods are such single points on r²SCAN's lowest structures, scaled to their own volume of MoSi2: PBEsol (480 eV, lengths × 0.9978) and RPBE (480 eV, lengths × 1.0101). Neighbours are an element's atoms up to 1.25 times as far as its nearest. A segregation energy is a form's energy less that of the guest's lowest form in the perfect crystal, so a negative one means that the interface binds it. The perfect crystal's lowest form was also relaxed in r²SCAN in a cell of 432 sites. That changes its lowest energy by -0.02 eV in r²SCAN, -0.02 eV in PBEsol and -0.03 eV in RPBE, and the segregation energies count from there. Whether the guest would dissolve or precipitate isn't tested.", "known_errors": "In our tests on 6 cases at interfaces, twice the area moved the lowest segregation energy by 0.04 eV on average (8% of the mean size, and at most 0.11 eV), and the change in the work of separation by 0.07 eV on average (8% of the mean size, and at most 0.18 eV). Harder searches on other potentials found a form over 0.05 eV lower, in the bulk or at the interface, in none of 20 random cases, and on the faces in 4 of 20. None of those tests had a compound wire or SiO2. An added guest in a conducting compound has many forms. In MoSi2 and WSi2 a defect's energy can converge slowly with the cell's size. So a weak binding's sign may differ at a lower coverage. ", "lab_check": "Too few measurements could be compared to pass or fail our segregation energies at interfaces. Against the only one, a loosely measured enthalpy at Al's interface with Al₂O₃, r²SCAN bound the guest too weakly, by 57% of the measured size.", "clean_interface": {"method": "r²SCAN", "surface_cells_of_wire_and_partner": [7, 19], "angle_between_their_shortest_lattice_vectors_deg": 4.2, "wire_strain_percent": 0, "partner_principal_strains_percent": [1.6, 1.3], "wire_thickness_A": 13.5, "partner_thickness_A": 8.6, "wire_atoms_in_a_full_layer": 21, "wire_atoms_added_at_the_interface": 0, "wires_outer_layers": [{"atoms": 21, "spacing_from_the_partners_first_layer_A": 2.22}], "pairs_across_the_interface": {"Mo-Ru": {"shortest_A": 2.49, "within_3.6_A": {"pairs_per_nm2": 21.8, "mean_A": 2.98}}, "Si-Ru": {"shortest_A": 2.32, "within_3.08_A": {"pairs_per_nm2": 26.6, "mean_A": 2.64}}}, "work_of_separation_J_m2": 4.24, "work_of_parting_one_layer_within_the_wire_J_m2": 3.73, "found_by": "learned potentials' searches over translations and the number of the wire's formula units, with the lowest forms relaxed in r²SCAN. The orientation and termination were chosen, and the interface was kept sharp."}, "in_the_perfect_crystal": [{"form": "interstitial", "r²SCAN": {"nearest_site_of_the_clean_cell_A": 1.64, "guest_to_neighbours_A": {"Si": [1.75, 1.75], "Mo": [2.05, 2.05]}, "guest_Voronoi_volume_A3": 8.5, "largest_move_of_the_host_A": 0.2, "guest_Bader_charge_e": -2.16}}, {"form": "interstitial", "r²SCAN": {"nearest_site_of_the_clean_cell_A": 1.41, "guest_to_neighbours_A": {"Si": [1.72, 1.72], "Mo": [1.97, 2.35, 2.35]}, "guest_Voronoi_volume_A3": 9.6, "largest_move_of_the_host_A": 0.39, "guest_Bader_charge_e": -2.12, "above_the_lowest_eV": 0.49}}], "at_the_interface": [{"form": "interstitial, 0.2 Å from the plane, towards the Ru", "such_places_per_nm2": 0.81, "r²SCAN": {"nearest_site_of_the_clean_cell_A": 1.69, "guest_to_neighbours_A": {"Si": [1.92], "Ru": [1.93, 1.95, 1.98], "Mo": [2.06]}, "guest_Voronoi_volume_A3": 8.8, "largest_move_of_the_host_A": 0.24, "guest_Bader_charge_e": -1.42, "segregation_energy_eV": -2.52}}, {"form": "interstitial, 0.3 Å from the plane, towards the Ru", "such_places_per_nm2": 0.81, "r²SCAN": {"nearest_site_of_the_clean_cell_A": 1.74, "guest_to_neighbours_A": {"Ru": [1.92, 1.92, 1.96], "Si": [1.97], "Mo": [2.06]}, "guest_Voronoi_volume_A3": 8.9, "largest_move_of_the_host_A": 0.2, "guest_Bader_charge_e": -1.33, "segregation_energy_eV": -2.28}}, {"form": "interstitial, 0.4 Å from the plane, towards the Ru", "such_places_per_nm2": 0.81, "r²SCAN": {"nearest_site_of_the_clean_cell_A": 1.7, "guest_to_neighbours_A": {"Ru": [1.92, 1.92, 1.93], "Mo": [2.03], "Si": [2.26, 2.8]}, "guest_Voronoi_volume_A3": 9.6, "largest_move_of_the_host_A": 0.25, "guest_Bader_charge_e": -1.13, "segregation_energy_eV": -2.19}}, {"form": "interstitial, 0.3 Å from the plane, towards the Ru", "such_places_per_nm2": 0.81, "r²SCAN": {"nearest_site_of_the_clean_cell_A": 1.66, "guest_to_neighbours_A": {"Ru": [1.92, 1.94, 1.96], "Mo": [2.0], "Si": [2.17]}, "guest_Voronoi_volume_A3": 9.4, "largest_move_of_the_host_A": 0.29, "guest_Bader_charge_e": -1.2, "segregation_energy_eV": -2.15}}, {"form": "interstitial, 0.3 Å from the plane, towards the Ru", "such_places_per_nm2": 0.81, "r²SCAN": {"nearest_site_of_the_clean_cell_A": 1.64, "guest_to_neighbours_A": {"Ru": [1.9, 1.92, 1.97], "Mo": [1.99], "Si": [2.18, 2.57]}, "guest_Voronoi_volume_A3": 9.0, "largest_move_of_the_host_A": 0.28, "guest_Bader_charge_e": -1.22, "segregation_energy_eV": -2.05}}, {"form": "interstitial, 0.2 Å from the plane, towards the Ru", "such_places_per_nm2": 0.81, "r²SCAN": {"nearest_site_of_the_clean_cell_A": 1.52, "guest_to_neighbours_A": {"Si": [1.83], "Ru": [1.91, 2.0, 2.03], "Mo": [2.26]}, "guest_Voronoi_volume_A3": 9.0, "largest_move_of_the_host_A": 0.34, "guest_Bader_charge_e": -1.49, "segregation_energy_eV": -1.92}}], "lowest_form": {"segregation_energy_eV": {"r²SCAN": -2.52, "PBEsol": -2.4, "RPBE": -2.17}, "agreement": "The methods agree on the sign. In r²SCAN, PBEsol and RPBE the interface binds the guest. They span 0.35 eV, or 14% of the largest."}, "cohesion": {"method": "The cell is parted between its two materials by 13 Å of vacuum, with a dipole correction, and relaxed. The change in the work of separation is the guest's energy on the faces less that in its lowest form at the interface (Rice and Wang's measure), so a positive one strengthens it and a negative one embrittles it. This is ideal brittle parting, with no plasticity, and it matters only as far as the guest gathers there. r²SCAN relaxed 3 of the potential's forms on the faces. The two materials stay joined at the cell's second interface.", "lab_check": "This sort missed its lab check, of the sign of a guest's effect on adhesion. With the guest in the lowest form that counted on either face, r²SCAN (in some cases r²SCAN+rVV10) had the right sign in 12 of 13 cases where it lowers a measured adhesion, and in 6 of 11 where it raises one (3 of 11 before we found values on oxides' faces unsound, and stopped counting them). With the guest kept on the wire's face those were 9 of 13 and 9 of 11. Most of the measurements are loose, and a bare face can be far more reactive than a real one.", "with_the_guest_on_the_face_of_the_wire": {"form": "added, 0.8 Å beyond the outermost plane of the face of MoSi2", "r²SCAN": {"guest_to_neighbours_A": {"Si": [1.73, 1.73]}, "largest_move_of_the_host_A": 0.23, "guest_Bader_charge_e": -2.1, "change_in_work_function_eV": 0.16, "segregation_energy_eV": -4.6}, "change_in_work_of_separation_eV_per_guest": {"r²SCAN": -2.08, "PBEsol": -1.69, "RPBE": -1.95}, "at_this_coverage": {"r²SCAN": {"J_m2": -0.27, "percent_of_the_clean_work": -6.3}}, "agreement": "The methods agree on the sign. In r²SCAN, PBEsol and RPBE it lowers the work of separation of the interface. They span 0.39 eV, or 19% of the largest."}, "with_the_guest_on_the_face_of_the_other_material": {"form": "added, 1.0 Å beyond the outermost plane of the face of Ru", "r²SCAN": {"guest_to_neighbours_A": {"Ru": [1.91, 1.91, 1.92]}, "largest_move_of_the_host_A": 0.12, "guest_Bader_charge_e": -0.93, "change_in_work_function_eV": 0.08, "segregation_energy_eV": -4.43}, "change_in_work_of_separation_eV_per_guest": {"r²SCAN": -1.91, "PBEsol": -1.76, "RPBE": -1.89}, "at_this_coverage": {"r²SCAN": {"J_m2": -0.25, "percent_of_the_clean_work": -5.8}}, "agreement": "The methods agree on the sign. In r²SCAN, PBEsol and RPBE it lowers the work of this parting, which isn't the easiest. They span 0.15 eV, or 8% of the largest."}, "notes_on_the_results": {"doubts": ["The clean MoSi2 parts more easily within itself, so this isn't where the joint would break, and its own atoms may also gain by staying on the other face."]}}, "structure": {"about": "The lowest form at the interface, relaxed in r²SCAN, in Å, from the guest outwards. The interface is normal to z.", "cell": [[11.283, 3.918, 0.0], [2.226, 11.755, 0.0], [-0.141, 0.486, 22.089]], "atoms": "N 0.00 0.00 0.00; Si 0.07 -1.14 -1.54; Ru 1.50 0.75 0.95; Ru -1.42 0.95 0.94; Ru -0.18 -1.78 0.83; Mo 0.10 1.51 -1.40; Si -2.32 0.21 -1.25; Si 2.48 0.16 -1.23; Ru -0.04 -0.07 3.02; Ru 0.17 3.12 0.96; Ru 2.63 -1.75 1.03; Ru -2.94 -1.38 0.94; Mo -2.14 -2.35 -1.41; Mo 2.33 -2.41 -1.36; Si -2.09 2.77 -1.39; Mo 1.24 -0.42 -3.61; Si -1.03 0.88 -3.60; Si 2.29 2.82 -1.41; Si 0.02 -3.68 -1.32; Ru 1.14 -2.52 2.99; Ru 1.54 2.27 3.03; Ru 2.68 -0.21 3.09; Ru -1.58 -2.31 3.02; Ru -1.28 2.50 3.02; Ru -2.77 0.16 3.08; Si -1.06 -1.73 -3.66; Ru 4.11 0.43 0.98; Ru 2.98 2.96 0.84; Ru -4.05 0.99 1.03; Ru 1.02 -4.17 0.75; Ru -2.62 3.40 0.79; Si 0.11 4.22 -1.18; Ru -1.71 -3.94 0.90; Si 1.22 2.18 -3.63; Si -4.39 -1.10 -1.21; Si 1.25 -3.04 -3.59; Si 4.63 -1.05 -1.22; Mo -4.44 1.59 -1.36; Mo -3.29 -0.41 -3.62; Mo 4.65 1.53 -1.38; Si 3.51 0.89 -3.59; Mo -1.03 3.50 -3.58; Si 3.49 -1.74 -3.56; Ru -1.34 0.89 5.04; Ru 1.37 0.67 5.11; Si -3.31 2.20 -3.59; Ru -0.17 -1.64 5.14; Si -2.13 -5.03 -1.22; Ru 4.23 2.04 3.04; Ru 3.86 -2.75 3.03; Ru -0.38 -4.75 3.02; Ru 0.25 4.70 3.12; Ru -4.00 2.64 3.01; Ru -4.34 -2.10 3.01; Ru 1.64 5.39 1.05; Mo -1.01 -4.35 -3.60; Si -3.25 -3.03 -3.64; Ru -4.46 -3.69 0.90; Si -4.36 -3.68 -1.50; Si 0.13 -1.06 -5.86; Ru 0.22 3.09 5.15; Ru 2.57 -1.82 5.15; Mo 0.10 1.54 -5.86; Ru -2.92 -1.44 5.13; Mo 2.40 5.42 -1.36; Mo 3.50 3.49 -3.59; Si 1.24 4.81 -3.56; Ru 3.04 4.51 3.00; Si -2.17 0.24 -5.86; Ru -3.13 -4.55 3.01; Si 4.64 4.05 -1.30; Si 2.36 0.23 -5.87; Ru 5.67 2.74 0.92; Ru 4.12 0.47 5.11; Ru 2.93 2.93 5.14; Mo 3.50 -4.33 -3.59; Ru -1.70 -3.87 5.11; Ru -2.60 3.32 5.13; Ru 1.04 -4.09 5.13; Ru -4.11 1.06 5.13; Mo -2.15 -2.38 -5.87; Mo 2.37 -2.37 -5.85; Si -5.53 -1.72 -3.59; Si -2.15 2.86 -5.84; Si 0.11 -3.69 -5.85; Ru 4.51 5.20 0.78; Si 2.38 2.86 -5.86; Ru -3.20 -6.17 0.97; Si 0.09 4.15 -5.84; Ru -0.10 -0.02 7.18; Si -4.40 -1.06 -5.86; Si -3.27 -5.65 -3.57; Mo -4.42 1.55 -5.85; Si 4.64 -1.06 -5.86; Ru -2.71 0.17 7.09; Ru 1.70 5.42 5.05; Mo 4.62 1.54 -5.86; Ru -1.23 2.50 7.19; Ru 2.72 -0.25 7.22; Ru -4.44 -3.66 5.15; Ru -1.61 -2.26 7.23; Ru 1.17 -2.50 7.24; Mo -4.39 -6.27 -1.36; Ru 5.75 4.31 3.03; Ru 1.56 2.16 7.37; Si 3.48 6.10 -3.56; Ru -5.85 -4.37 3.01; Mo -5.53 -4.34 -3.60; Si -2.13 -4.99 -5.85; Ru 5.65 2.72 5.13; Si -4.42 -3.69 -5.86; Mo 1.24 -0.41 -8.11; Si -1.02 0.90 -8.12; Si 4.61 6.77 -1.22; Si 5.74 4.82 -3.57; Si 4.62 -3.69 -5.84; Mo 2.35 5.46 -5.85; Si -1.03 -1.72 -8.12; Ru -6.01 -5.93 0.93; Si 1.22 2.19 -8.12; Si 4.60 4.15 -5.85; Ru 4.46 5.19 5.11; Ru 0.21 4.68 7.16; Ru 3.90 -2.70 7.16; Ru -3.26 -6.09 5.15; Ru -0.38 -4.83 7.20; Ru 4.25 1.98 7.32; Ru 4.57 6.77 3.01; Si 1.26 -3.01 -8.11; Ru -4.05 2.63 7.29; Mo -3.28 -0.41 -8.11; Ru -4.30 -2.00 7.39; Ru -4.65 -6.84 3.04; Mo -1.03 3.51 -8.10; Si 3.51 0.90 -8.13; Ru 2.97 4.58 7.11; Si 3.50 -1.72 -8.11; Si -3.30 2.20 -8.11; Ru -3.14 -4.49 7.33; Mo -1.01 -4.33 -8.10; Si -3.26 -3.01 -8.13; Si -1.17 1.34 9.32; Mo 3.49 3.51 -8.11; Si -1.16 -1.19 9.37; Si 1.24 4.82 -8.11; Mo 1.10 0.05 9.49; Si -5.51 -6.94 -3.58; Ru 5.96 7.51 0.81; Mo -4.39 -6.30 -5.85; Mo 3.51 -4.33 -8.10; Ru -5.98 -5.98 5.04; Si 1.02 2.79 9.54; Si 1.07 -2.54 9.64; Si 3.39 -1.25 9.36; Si 4.62 6.78 -5.84; Si 3.32 1.35 9.43; Mo -3.47 0.13 9.49; Si -6.61 -7.56 -1.29; Si 5.74 2.20 -8.13; Ru 5.71 4.29 7.35; Ru -5.91 -4.45 7.10; Mo -1.14 -3.84 9.53; Si -3.31 -2.59 9.45; Si -3.28 -5.64 -8.11; Mo -1.16 4.02 9.54; Si 0.12 -1.05 -10.39; Mo 0.10 1.54 -10.36; Si -3.36 2.73 9.54; Si -2.17 0.25 -10.40; Si 2.36 0.24 -10.38; Mo -5.53 -4.33 -8.11; Si 3.47 6.11 -8.11; Mo 3.35 -3.82 9.50; Si 1.14 5.33 9.31; Mo 3.35 3.95 9.48; Ru 5.98 7.45 5.11; Mo -2.15 -2.35 -10.37; Ru 4.54 6.75 7.22; Mo 2.39 -2.36 -10.36; Si -2.14 2.87 -10.34; Si 0.09 -3.68 -10.33; Ru -4.64 -6.88 7.19; Si 2.38 2.86 -10.37; Si 5.75 4.82 -8.11; Si 0.10 4.16 -10.38; Si 5.59 2.70 9.36; Si -4.41 -1.05 -10.40; Mo -4.43 1.56 -10.37; Si -3.36 -5.24 9.55; Si 4.65 -1.05 -10.41; Mo 4.63 1.55 -10.38; Mo -5.62 -3.79 9.48; Si -2.12 -4.98 -10.36; Si -4.40 -3.67 -10.38; Si 3.30 6.62 9.35; Mo 2.36 5.47 -10.35; Si 4.63 -3.67 -10.38; Si -5.51 -6.93 -8.11; Si 4.60 4.16 -10.40; Si 5.57 5.41 9.44; Si -5.68 -6.39 9.32; Mo -4.40 -6.28 -10.35; Si 4.60 6.78 -10.37"}, "run_times": ["relaxations with the learned potential PET-MAD, which propose the guest's sites, 4 runs (81 to 202 atoms): 136 to 382 s each on 16 vCPUs (AMD EPYC, Intel Xeon).", "r²SCAN relaxation, 9 runs (81 to 82 atoms): 67 to 179 s each on 8 vCPUs (AMD EPYC).", "r²SCAN single point, with a search for lower electronic states, in the DFT code, 5 runs (81 to 82 atoms): 309 to 489 s each on 8 vCPUs (AMD EPYC).", "PBEsol stresses of the perfect crystal, for its lattice, in the DFT code (3 atoms): 20 s on 16 vCPUs (AMD EPYC).", "PBEsol single point, with a search for lower electronic states, in the DFT code, 4 runs (81 to 82 atoms): 178 to 201 s each on 8 vCPUs (AMD EPYC, Intel Xeon).", "RPBE stresses of the perfect crystal, for its lattice, in the DFT code (3 atoms): 19 s on 16 vCPUs (AMD EPYC).", "RPBE single point, with a search for lower electronic states, in the DFT code, 4 runs (81 to 82 atoms): 123 to 208 s each on 8 vCPUs (AMD EPYC).", "r²SCAN relaxation, 8 runs (202 to 203 atoms): 259 to 1,626 s each on 16 vCPUs (AMD EPYC, Intel Xeon).", "r²SCAN single point, with a search for lower electronic states, in the DFT code, 7 runs (202 to 203 atoms): 1,325 to 4,424 s each on 16 vCPUs (Intel Xeon).", "PBEsol single point, with a search for lower electronic states, in the DFT code, 7 runs (202 to 433 atoms): 28 to 51 s each on one H100.", "RPBE single point, with a search for lower electronic states, in the DFT code, 7 runs (202 to 433 atoms): 32 to 53 s each on one H100.", "r²SCAN relaxation, 6 runs (202 to 433 atoms): 20 to 35 s each on one H100.", "r²SCAN single point, with a search for lower electronic states, in the DFT code, 5 runs (202 to 433 atoms): 74 to 118 s each on one H100.", "rev-vdW-DF2 stresses of the perfect crystal, for its lattice, in the DFT code (3 atoms): 36 s on 16 vCPUs (Intel Xeon).", "rev-vdW-DF2 single point, with a search for lower electronic states, in the DFT code, 2 runs (81 to 82 atoms): 142 to 218 s each on 8 vCPUs (AMD EPYC, Intel Xeon).", "rev-vdW-DF2 single point, with a search for lower electronic states, in the DFT code, 2 runs (432 to 433 atoms): 28 to 55 s each on one H100."]}